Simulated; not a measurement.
{"formula": "C12H23NO6", "space_group": "P1", "property": "spin–orbit splittings at the band edges", "method": {"name": "r²SCAN with spin–orbit coupling", "program": "dft", "known_error": "In our tests on 11 semiconductors with no atom heavier than tellurium, r²SCAN's split-off energies were typically 5% under the measured ones (in Carrier and Wei, arXiv:cond-mat/0403409), while its gaps are usually too narrow, and its spin splittings have had only one test against measurement (Sakano et al., arXiv:1205.3005)."}, "notes": ["The bands, and so the gap, were made self-consistent with spin–orbit coupling, with no atom moved.", "Coordinates of k are in the reciprocal axes of the conventional cell.", "The remaining notes are on the crystal's structure and ground state.", "In a crystal of molecules, the gap in r²SCAN+rVV10 was typically 35 to 45% narrower than by G₀W₀ in our tests."], "structure": {"cell": {"a": 5.723, "b": 7.646, "c": 8.489, "alpha": 71.27, "beta": 86.24, "gamma": 85.94}, "sites": [["C", "1a", 0, 0, 0], ["C", "1a", 0.014, 0.4862, 0.8862], ["C", "1a", 0.1794, 0.1764, 0.7284], ["C", "1a", 0.2033, 0.5688, 0.3499], ["C", "1a", 0.2195, 0.2365, 0.3655], ["C", "1a", 0.2895, 0.3738, 0.4471], ["C", "1a", 0.5517, 0.3658, 0.4696], ["C", "1a", 0.6906, 0.9134, 0.2403], ["C", "1a", 0.7432, 0.2409, 0.0434], ["C", "1a", 0.7512, 0.0343, 0.0647], ["C", "1a", 0.7915, 0.8492, 0.5186], ["C", "1a", 0.8824, 0.3248, 0.8774], ["H", "1a", 0.0193, 0.8794, 0.9578], ["H", "1a", 0.0155, 0.5736, 0.3325], ["H", "1a", 0.0293, 0.2301, 0.3718], ["H", "1a", 0.1268, 0.9859, 0.0954], ["H", "1a", 0.2351, 0.6656, 0.4158], ["H", "1a", 0.317, 0.5704, 0.9135], ["H", "1a", 0.2945, 0.098, 0.4257], ["H", "1a", 0.2942, 0.6129, 0.2276], ["H", "1a", 0.2788, 0.2816, 0.2345], ["H", "1a", 0.3988, 0.8385, 0.8551], ["H", "1a", 0.5058, 0.9406, 0.274], ["H", "1a", 0.5924, 0.466, 0.5295], ["H", "1a", 0.5663, 0.3032, 0.0405], ["H", "1a", 0.6171, 0.693, 0.9037], ["H", "1a", 0.6168, 0.2281, 0.5424], ["H", "1a", 0.6418, 0.4032, 0.3467], ["H", "1a", 0.6091, 0.8741, 0.5582], ["H", "1a", 0.6272, 0.0095, 0.9821], ["H", "1a", 0.7117, 0.7666, 0.2487], ["H", "1a", 0.7646, 0.3775, 0.7742], ["H", "1a", 0.8258, 0.7006, 0.5398], ["H", "1a", 0.8328, 0.2609, 0.1455], ["H", "1a", 0.909, 0.8929, 0.5932], ["O", "1a", 0.1595, 0.341, 0.6097], ["O", "1a", 0.2383, 0.4538, 0.9054], ["O", "1a", 0.314, 0.0464, 0.7189], ["O", "1a", 0.4506, 0.7166, 0.931], ["O", "1a", 0.8387, 0.9525, 0.3501], ["O", "1a", 0.9096, 0.6336, 0.8818], ["N", "1a", 0.0316, 0.169, 0.8599]], "relaxed_in": "r²SCAN+rVV10", "starting_structure": "a measured one from the Crystallography Open Database"}, "values": {"r²SCAN_gap_without_the_coupling_eV": 5.01, "r²SCAN_gap_with_the_coupling_eV": 5.01, "valence_top_at": "Γ", "conduction_bottom_at": "near k = (0.04, 0.58, 0.29)", "valence_spin_splitting_meV": 0, "valence_spin_splitting_coefficient_α_eV_Å": "under 0.05", "conduction_spin_splitting_meV": 0}, "ground_state": {"method": "r²SCAN+rVV10", "program": "dft", "energy_above_hull_meV_per_atom": 129, "magnetic_order": "none"}, "notes_on_the_results": {"notes": ["Without the coupling, neither edge is a threefold level that lies clear of the other bands, so no split-off energy is given.", "Spins at the valence edge: the band's two branches lie within 1 meV of each other. Near Γ they have no splitting that is linear in k, or one with a coefficient under 0.05 eV Å.", "Spins at the conduction edge: the band's two branches lie within 1 meV of each other. The edge is a valley away from the k-points at which time reversal makes them meet, so it has no linear coefficient.", "The remaining notes are on the crystal's structure and ground state.", "Its volume ends 6% smaller than in the measured structure from which it began. The calculation leaves out thermal and zero-point expansion."]}, "run_times": {"this_property": ["r²SCAN single point, 2 runs (42 atoms): 7 s (24 k-points) and 13 s (120 k-points) on 16 vCPUs.", "r²SCAN single point with band energies, 2 runs (42 atoms, 24 k-points): 13 s (bands at 37 k-points) and 31 s (bands at 125 k-points) on 16 vCPUs (Intel Xeon).", "r²SCAN+SOC single point with band energies (42 atoms, 24 k-points, with a search for the band edges over many further k-points): 1.9 min on 16 vCPUs (Intel Xeon).", "Together these used 48 vCPU-minutes."]}}